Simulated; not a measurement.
{"property": "adsorption energy", "adsorbate": "N2H4", "adsorbate_name": "hydrazine", "adsorbate_formula": "H4N2", "surface": "bare amorphous InGaZnO₄", "definition": "The energy of the slab with one adsorbate, less those of the relaxed clean slab and the free adsorbate, so that a negative one means binding. It has no zero-point, thermal or spin–orbit term.", "method": "Plane-wave PAW DFT, with a dipole correction and Gaussian smearing of 0.01 eV, extrapolated to none. r²SCAN+rVV10 relaxed the slabs at a cutoff of 570 eV with the Γ point. rev-vdW-DF2, RPBE-D3, HSE06-D3 and ωB97M-V are self-consistent single points on those structures, at 510 eV (570 for ωB97M-V). D3 is the dftd3 library's, with zero damping for RPBE and Becke–Johnson damping for HSE06. The free adsorbate is in a box, at Γ. The DFT code's cutoffs are the middle of a smooth edge, and its single points have its search for lower electronic states. The slab's runs have no spin, and that with the adsorbate was tested for a magnetic state.", "slab": "The slab was cut from a glass that the learned potential PET-MAD-S 1.6 quenched from the melt, and that r²SCAN+rVV10 relaxed to zero stress. Its lower part is held, and carries three split water molecules. That potential placed the water, and annealed the slab, and r²SCAN+rVV10 then chose among several forms. Its cell has 51 O, 12 Zn, 12 In, 12 Ga and 6 H, and one adsorbate on one side, which is 0.86 per nm².", "search": "The learned potential PET-MAD with D3 proposed poses from 80 starts and 48 further moves. DFT took a few steps in 10 trials, and went on to relax 3. The search was for the whole molecule, and didn't look for its reactions, whose products may lie much lower. Starts were put in contact, so a barrier may lie between the gas and a structure here.", "known_errors": "Against 25 measured energies of small molecules on bare MgO, TiO₂ and ZnO, r²SCAN+rVV10 passed our check. It missed them by 0.12 eV on average (20% of their mean), always binding too strongly, and changes between like cases by 0.08 eV (23%). The other methods' errors in the energies were 9% in rev-vdW-DF2, 17% in RPBE-D3, 24% in HSE06-D3 and 19% in ωB97M-V. None of those faces was a glass, so this case counts as unchecked. In 76 adsorptions of molecules on silicon and, less often, its oxide and nitride, mostly weak ones, the mean differences from our values corrected to CCSD(T) were 8% (0.05 eV) for r²SCAN+rVV10, 10% for rev-vdW-DF2, 12% for ωB97M-V, 15% for RPBE-D3 and 17% for HSE06-D3. In 70 random cases, two searches that were at least as thorough as this one differed by over 0.05 eV in five (by up to 1.2 eV, or about 50%), and in a sixth only one of them found a minimum with the molecule whole. So a lower structure is missed in a few per cent or more. In 25 cases, 1.3 to 2 times the area moved the energy by 0.02 eV on average (1%), and 0.19 at most. In 27 cases on nine crystalline faces, a slab half as thick again moved it by 0.01 eV on average (1%) and 0.08 at most, but on rutile TiO₂(110) the thickness moved it by up to 0.3 eV (12%). ", "notes": ["This is one patch of 1.2 nm² of one glass, whose sites differ from each other and from other patches'."], "adsorption_energy_eV": {"r²SCAN+rVV10": -2.17, "rev-vdW-DF2": -1.92, "RPBE-D3": -1.88, "HSE06-D3": -2.07, "ωB97M-V": -2.1}, "agreement": "The 5 functionals agree on the sign. They span 0.29 eV, or 13% of r²SCAN+rVV10's value.", "log10_of_the_desorption_rate_per_s": {"about": "Only an estimate, which takes the binding energy for the barrier. Its prefactor of 1e15 per second is assumed, and could be off by two or three powers of ten. Each 0.1 eV of error in the energy is about another, and r²SCAN+rVV10 mostly binds too strongly, so the true rate is probably higher, and may lie outside the range. A reaction may come first.", "150 °C": {"r²SCAN+rVV10": -11, "range_over_the_functionals": [-11, -7]}, "300 °C": {"r²SCAN+rVV10": -4, "range_over_the_functionals": [-4, -2]}}, "in_r²SCAN+rVV10": {"geometry": {"about": "A bond here is a distance within 0.4 Å of the sum of two covalent radii, or 0.3 Å with H.", "binding": "2 of its N are each bonded to 1 Zn of the surface. It donates 1 hydrogen bond.", "bonds_to_the_surface": {"adsorbate N (which had bonds to 2 H and 1 N) to surface Zn (which had bonds to 3 O)": {"ang": [2.09, 2.23], "bond_index_ICOBI": [0.22, 0.15]}}, "hydrogen_bonds_ang": [{"adsorbate N–H···O": 1.81}], "height_of_its_lowest_N_over_the_outermost_O_ang": 0.21, "its_most_changed_bonds_free_and_adsorbed_ang": {"N–H": [[1.015, 1.048], [1.011, 1.018], [1.011, 1.018], [1.015, 1.016]], "N–N": [[1.434, 1.448]]}, "largest_move_in_the_slab_but_for_H_ang": {"Zn": 0.35}, "shortest_distance_to_its_periodic_images_ang": 8.31}, "parts_of_the_energy_eV": {"straining_the_slab": 0.47, "straining_the_adsorbate": 0.12, "joining_the_two_in_those_shapes": -2.76}, "rVV10's_term_within_the_whole_eV": -0.19, "bader_charges_e": {"net_on_the_adsorbate's_atoms": 0.17, "at_its_closest_bonds_before_and_after": {"adsorbate N (which had bonds to 2 H and 1 N)": [-0.69, -0.79], "surface Zn (which had bonds to 3 O)": [1.28, 1.29]}}, "dipole_of_the_free_adsorbate_debye": 1.91, "shift_of_the_vacuum_level_on_adsorption_eV": -1.35, "vibrations": {"about": "Harmonic and unscaled. The slab is fixed but for atoms bonded to the adsorbate (unless 6.5 or more times as heavy as their partner), so some modes are partly the slab's. The zero-point change is with all of it fixed. The adsorbed list has only modes with over 12% of their kinetic energy on the adsorbate. Modes against the surface are rough, and those under 100 cm⁻¹ aren't listed.", "free_per_cm": [3555, 3549, 3451, 3439, 1686, 1671, 1332, 1302, 1119, 990, 799, 427], "adsorbed_per_cm": [3522, 3461, 3430, 2929, 1688, 1650, 1412, 1299, 1226, 1130, 971, 720, 503, 380, 306, 239, 231, 210, 182, 153, 141, 109, 102], "change_of_zero_point_energy_on_adsorption_eV": 0.11}, "other_relaxed_structures": [{"binding": "2 of its N are each bonded to 1 Zn of the surface. It donates 1 hydrogen bond.", "closest_bonds": ["adsorbate N (which had bonds to 2 H and 1 N) to surface Zn (which had bonds to 3 O), 2.08 Å", "adsorbate N (which had bonds to 2 H and 1 N) to surface Zn (which had bonds to 3 O), 2.25 Å"], "energy_from_the_same_zero_eV": -2.03}, {"binding": "1 of its N is bonded to 1 Zn of the surface; 1 of its N is bonded to 1 Ga of the surface. It donates 2 hydrogen bonds. Within the slab 1 Zn–O bond opened.", "closest_bonds": ["adsorbate N (which had bonds to 2 H and 1 N) to surface Zn (which had bonds to 4 O), 2.20 Å", "adsorbate N (which had bonds to 2 H and 1 N) to surface Ga (which had bonds to 4 O), 2.21 Å"], "energy_from_the_same_zero_eV": -1.92}], "structure": {"about": "In Å, from the slab's nearest atom, with z along the outward normal.", "cell_ang": [[10.829, 0.0, 0.0], [0.318, 10.751, 0.0], [0.0, 0.0, 28.0]], "adsorbate": ["N 3.30 1.49 0.77", "N 1.95 1.97 0.56", "H 3.91 2.30 0.84", "H 3.36 0.98 1.65", "H 1.66 2.55 1.34", "H 1.30 1.15 0.51"], "nearest_atoms_of_the_slab": ["O 0.00 0.00 0.00", "Zn 1.74 2.84 -1.32", "Zn 3.96 0.23 -0.94", "Ga -0.55 0.87 -1.54", "Ga 1.01 -1.22 -0.94", "O 3.05 1.57 -2.19", "O 2.83 -1.20 -0.50", "O -0.13 2.61 -1.83", "Zn 5.08 2.35 -2.07", "O 5.74 0.73 -1.29", "O 0.70 -0.26 -2.48", "O 2.06 4.68 -1.63", "O 4.85 4.19 -1.96"]}}, "orbital_levels_from_the_vacuum_eV": {"about": "A thin slab's edges differ from a thick crystal's, and may be those of either face. An empty level within 1.2 eV of the vacuum is left out.", "r²SCAN+rVV10": {"clean_slab_over_the_whole_zone": {"highest_filled": -7.22, "lowest_empty": -5.28}, "free_adsorbate": {"highest_filled": -6.03}, "with_the_adsorbate_on_the_mesh": {"highest_filled": -5.94, "lowest_empty": -3.92, "shares_of_those_on_the_adsorbate": [0.0, 0.01]}}, "HSE06": {"clean_slab_over_the_whole_zone": {"highest_filled": -8.01, "lowest_empty": -4.99}, "free_adsorbate": {"highest_filled": -6.9}, "with_the_adsorbate_on_the_mesh": {"highest_filled": -6.78, "lowest_empty": -3.62, "shares_of_those_on_the_adsorbate": [0.0, 0.01]}}}, "runs_below": "They are those on the slab with its adsorbate, and any that ran out of memory. The references' had like inputs, and are left out with their warnings. The first steps were stopped after six on purpose, which the DFT code can call a failure.", "run_times": ["search for poses with the learned potential PET-MAD-S 1.6.0 and D3 (99 atoms): 887 s on 16 vCPUs (Intel Xeon).", "r²SCAN+rVV10 first steps from several poses in the DFT code, 3 runs (99 atoms): 209 to 366 s each on 8 vCPUs (Intel Xeon).", "r²SCAN+rVV10 relaxation, 2 runs (99 atoms): 37 to 297 s each on 8 vCPUs (Intel Xeon).", "r²SCAN+rVV10 forces at displaced structures, for vibrations, in the DFT code (99 atoms): 2,326 s on 8 vCPUs (Intel Xeon).", "r²SCAN+rVV10 single point, 3 runs (99 atoms): 74 to 777 s each on 8 vCPUs (AMD EPYC, Intel Xeon).", "rev-vdW-DF2 and RPBE single points (99 atoms): 63 s on 8 vCPUs (AMD EPYC).", "HSE06 single point (99 atoms): 338 s on 8 vCPUs (Intel Xeon).", "ωB97M-V single point (99 atoms): 748 s on 8 vCPUs (AMD EPYC)."]}